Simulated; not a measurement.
{"formula": "C4H6MnN6O3", "space_group": "P2_1/c", "property": "magnetic ground state among collinear orders", "method": {"name": "r²SCAN+rVV10", "program": "dft", "known_error": "On insulators without a U in our tests, it told rightly whether a magnet has a net moment or is an antiferromagnet in 124 of 135, missed measured ordered moments by 0.4 μB on average, and gave an order to 9 of 22 that really have none. Its competing phases and elements may have used any of our builds. Put on one zero, their energies agreed within 0.13 meV per atom in nine of ten, but about one magnetic run in fifty ended in another state."}, "notes": ["The moments are spins alone, and a site's is that within a sphere whose radius is about 0.4 of its atom's shortest bond.", "A label such as Mn1 counts that element's sites, in the structure's order.", "Without a U, the gap in r²SCAN+rVV10 of a compound with moments on an open d shell can be several times too narrow."], "caution": "Some of these results are doubtful; see the notes after them.", "values": {"magnetic_order": "antiferromagnetic", "kind_of_order_is_decided_in_this_method": true, "net_moment_μB_per_formula_unit": 0.0, "site_moments_μB": {"Mn1": [4.18, -4.18], "Mn2": [4.19, -4.19]}, "list_of_orders": [{"order": "the ground state's order (spins opposed in half of the Mn1–Mn2 pairs at 5.34 Å and half at 6.66 Å)", "energy_meV_per_magnetic_atom": -2.2}, {"order": "spins opposed in none of the Mn1–Mn2 pairs at 5.34 Å and half at 6.66 Å", "energy_meV_per_magnetic_atom": -2.2}, {"order": "spins opposed in all of the Mn1–Mn2 pairs at 5.34 Å and half at 6.66 Å", "energy_meV_per_magnetic_atom": -2.2}, {"order": "spins opposed in none of the Mn1–Mn2 pairs at 5.34 Å and all at 6.66 Å", "energy_meV_per_magnetic_atom": -1.0}, {"order": "parallel spins", "energy_meV_per_magnetic_atom": 0}]}, "structure": {"cell": {"a": 7.406, "b": 11.062, "c": 12.046, "beta": 118.79}, "sites": [["Mn", "2a", 0, 0, 0], ["Mn", "2d", 0.5, 0, 0.5], ["C", "4e", 0.0696, 0.142, 0.3814], ["C", "4e", 0.1167, 0.1036, 0.7799], ["C", "4e", 0.1441, 0.2415, 0.6521], ["C", "4e", 0.2222, 0.6322, 0.1047], ["O", "4e", 0.339, 0.5422, 0.5885], ["O", "4e", 0.4784, 0.6602, 0.4449], ["O", "4e", 0.3847, 0.6017, 0.8216], ["N", "4e", 0.0448, 0.063, 0.8397], ["N", "4e", 0.1, 0.1709, 0.0907], ["N", "4e", 0.127, 0.6546, 0.1686], ["N", "4e", 0.2001, 0.1408, 0.714], ["N", "4e", 0.2474, 0.134, 0.4187], ["N", "4e", 0.3206, 0.6145, 0.0543], ["H", "4e", 0.3719, 0.6958, 0.3674], ["H", "4e", 0.3775, 0.598, 0.5397], ["H", "4e", 0.2358, 0.5907, 0.7709], ["H", "4e", 0.4015, 0.035, 0.0836], ["H", "4e", 0.5683, 0.0833, 0.7397], ["H", "4e", 0.5713, 0.7274, 0.4885]], "relaxed_in": "r²SCAN+rVV10", "starting_structure": "a measured one from the Crystallography Open Database"}, "ground_state": {"method": "r²SCAN+rVV10", "program": "dft", "energy_above_hull_meV_per_atom": 230}, "notes_on_the_results": {"notes": ["By their coarse meshes of k-points, the list's energies can be several meV off.", "The crystal's relaxation moved far from the starting structure.", "Its volume ends 8% smaller than in the measured structure from which it began. The calculation leaves out thermal and zero-point expansion.", "Spins are opposed in half of the Mn1–Mn2 pairs at 5.34 Å and in half at 6.66 Å.", "This is the lowest state found from 19 collinear starts. The list's distances and energies, per Mn, are from rougher runs with fewer k-points, on the structure relaxed from parallel spins. With the full k-points, and relaxed only where that promised a gain, this state lies 2.2 meV per Mn below parallel spins. Relaxing this order promised next to no gain, so its structure is the one to which the parallel start relaxed. The list leaves out further states, from −1.0 up."]}}